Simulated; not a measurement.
{"material": "amorphous Co₆₈Nb₁₈Sc₁₄", "nominal_atomic_percent": {"Co": 68.0, "Nb": 18.0, "Sc": 14.0}, "how_its_cells_were_made": "The learned potential PET-OMat-S 1.0 cooled 4 melts of about 100 atoms (starting temperature 1700 to 1800 K) at 13 to 15 K/ps, with its pressure corrected to DFT's, to 45% of their starting temperature, and then to 300 K in a few ps. VASP, in r²SCAN at one k-point, with collinear spin from a ferromagnetic start, then relaxed each glass's atoms and volume at 0 K. So fast a quench leaves more disorder than a real glass has, and the composition may really crystallise or unmix.", "cell": "Number 2 of 4. One cell's values scatter about the glass's.", "atoms_in_the_cell": {"Co": 68, "Nb": 18, "Sc": 14}, "structure": {"method": "A learned potential's quench, relaxed in r²SCAN by VASP.", "cubic_cell_side_angstrom": 11.084, "positions_angstrom": {"Co": [[9.72, 5.98, 6.2], [0.87, 1.59, 4.18], [6.75, 2.99, 7.64], [9.83, 0.79, 1.11], [6.0, 7.99, 1.58], [3.03, 7.51, 6.52], [0.68, 4.69, 1.99], [5.25, 10.47, 2.03], [6.12, 1.96, 1.04], [0.97, 5.44, 9.47], [7.46, 6.88, 5.68], [7.93, 2.39, 4.83], [6.52, 7.1, 10.38], [3.64, 10.99, 8.22], [8.34, 2.54, 0.49], [2.28, 6.85, 1.69], [5.92, 3.3, 10.0], [9.0, 8.06, 7.09], [2.54, 7.04, 10.43], [4.74, 1.86, 8.37], [4.92, 3.98, 1.37], [10.0, 10.07, 6.36], [1.59, 3.26, 5.82], [8.52, 3.91, 6.52], [7.85, 1.65, 2.6], [2.04, 9.69, 7.2], [10.35, 2.96, 5.33], [7.21, 3.92, 2.78], [6.64, 9.38, 10.36], [1.54, 7.61, 8.36], [3.79, 8.57, 2.67], [1.08, 5.66, 6.91], [2.51, 6.67, 3.98], [4.8, 4.87, 3.69], [5.23, 6.61, 7.09], [4.99, 4.38, 7.96], [6.87, 8.76, 3.51], [8.28, 10.13, 8.38], [10.4, 9.29, 1.63], [10.43, 6.77, 8.3], [8.63, 8.01, 9.43], [4.52, 2.96, 6.0], [1.98, 9.16, 1.05], [9.27, 5.89, 10.19], [3.15, 5.9, 8.32], [4.5, 6.22, 1.85], [4.94, 10.22, 4.38], [6.7, 8.18, 7.99], [0.87, 10.45, 4.94], [8.75, 4.89, 4.36], [0.5, 11.07, 2.51], [11.08, 6.97, 2.34], [1.16, 8.77, 3.22], [9.32, 5.37, 2.09], [0.45, 10.53, 11.02], [3.84, 1.85, 1.43], [2.88, 9.13, 4.84], [1.08, 2.82, 9.74], [2.14, 9.42, 9.79], [9.24, 9.92, 10.64], [4.6, 9.41, 6.52], [4.2, 8.35, 0.29], [6.96, 6.28, 3.1], [6.97, 0.13, 4.07], [1.7, 0.63, 9.31], [3.62, 2.57, 10.35], [8.37, 3.32, 9.33], [5.86, 10.41, 8.31]], "Nb": [[10.86, 9.54, 8.62], [5.05, 7.4, 4.68], [0.34, 5.18, 4.42], [7.25, 4.86, 0.45], [4.25, 8.35, 8.83], [2.58, 3.41, 8.04], [10.12, 1.26, 9.71], [2.9, 11.04, 2.84], [9.98, 2.94, 2.83], [6.38, 4.58, 5.42], [8.69, 1.22, 7.06], [7.23, 9.52, 5.94], [3.36, 5.13, 5.78], [10.43, 4.03, 0.0], [6.03, 0.92, 6.34], [0.14, 7.54, 10.89], [4.73, 5.59, 10.23], [2.39, 4.59, 0.31]], "Sc": [[7.7, 10.44, 1.54], [3.14, 0.85, 5.75], [4.14, 10.98, 10.79], [5.3, 2.05, 3.59], [10.51, 3.89, 7.99], [2.6, 3.44, 3.3], [9.22, 7.79, 3.99], [0.51, 1.06, 7.03], [0.55, 7.97, 5.81], [1.28, 1.81, 0.93], [7.08, 0.96, 9.8], [9.55, 0.1, 4.12], [7.49, 5.63, 8.31], [8.48, 7.6, 1.03]]}}, "density": {"method": "The volume that VASP's r²SCAN gave after the learned potential's quench.", "known_error": "Against 31 measured amorphous metals it was 3% high on average, and its root-mean-square error in a change was 9%.", "g_per_cm3": 7.69}}